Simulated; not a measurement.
{"formula": "RbVF4·2H2O", "space_group": "C2/c", "property": "relaxed structure and formation energy", "method": {"name": "r²SCAN+U (U = 1 eV on V)", "program": "dft", "known_error": "On oxides and halides with a U in our tests, it missed measured formation enthalpies by 0.03 eV per atom and volumes by 1% on average. Its competing phases and elements may have used one too. Put on one zero, their energies agreed within 0.13 meV per atom in nine of ten, but about one magnetic run in fifty ended in another state."}, "notes": ["The hull is built from a list of measured and predicted phases of these elements, in the same method. Most of those were relaxed by a learned potential and then loosely by DFT, which in a few left the potential's cell as it was.", "The energies of the metals with a U, and of O₂, F₂ and Cl₂, each have a shift that is fitted to measured formation enthalpies.", "In our tests on fluorides of Cr and Co, the method favoured the metal's higher valence by about 0.2 eV per metal atom, which bears on the energy above the hull.", "The formation energy leaves out zero-point energy, which matters with so much hydrogen.", "A label such as H1 counts that element's sites, in the structure's order.", "The formation energy is relative to bcc Rb, V's fitted energy, O₂'s fitted energy, H₂ molecules and F₂'s fitted energy.", "Our list of phases has no other structure of this formula, so none was compared.", "In our tests on five chlorides and bromides, the gap in r²SCAN with a U was up to 1.5 eV too narrow. We have tested no fluoride, whose gap may be several eV too narrow.", "r²SCAN+U can choose the wrong magnetic order, or give one to a crystal that really has none."], "caution": "Some of these results are doubtful; see the notes after them.", "structure": {"cell": {"a": 11.961, "b": 6.289, "c": 9.123, "beta": 124.83}, "sites": [["Rb", "4e", 0, 0.2208, 0.25], ["V", "4c", 0.25, 0.25, 0], ["O", "8f", 0.1291, 0.3667, 0.7402], ["H", "8f", 0.0483, 0.2819, 0.6523], ["H", "8f", 0.177, 0.4063, 0.6846], ["F", "8f", 0.0905, 0.1613, 0.9846], ["F", "8f", 0.2388, 0.4733, 0.5787]], "relaxed_in": "r²SCAN+U (U = 1 eV on V)", "before_relaxation": {"source": "a measured one from the Crystallography Open Database", "space_group": "C2/c", "cell": {"a": 11.921, "b": 6.343, "c": 9.114, "beta": 124.04}, "sites": [["Rb", "4e", 0, 0.2224, 0.25], ["V", "4c", 0.25, 0.25, 0], ["O", "8f", 0.1332, 0.3585, 0.7416], ["H", "8f", 0.089, 0.279, 0.662], ["H", "8f", 0.175, 0.399, 0.686], ["F", "8f", 0.0885, 0.1663, 0.9817], ["F", "8f", 0.2386, 0.4749, 0.5738]]}}, "values": {"formation_energy_eV_per_atom": -2.17, "energy_above_hull_meV_per_atom": 0, "band_gap_eV": 1.99, "gap_is_direct": true, "least_direct_gap_eV": 1.99, "density_g_per_cm3": 2.93, "volume_Å3_per_atom": 11.74, "magnetic_order": "ferromagnetic", "kind_of_order_is_decided_in_this_method": false, "net_moment_μB_per_formula_unit": 2.0, "dimensions_of_bonding": 3, "is_polar": false, "nearest_neighbours_Å": {"O–H": 0.99, "H–F": 1.57, "V–F": 1.91, "Rb–F": 2.85}, "neighbours": {"Rb": "8 F at 2.85 to 3.19 Å and 2 O at 3.05 Å", "V": "4 F (2 at 1.91 and 2 at 1.92 Å) and 2 O at 2.08 Å [VF₄O₂ octahedron]", "O": "2 H at 0.99 Å (108° apart), 1 V at 2.08 Å and 1 Rb at 3.05 Å", "H1 and H2": "1 O at 0.99 Å, facing 1 F at 1.57 to 1.59 Å (O–H···F 174°)", "F1 and F2": "1 H at 1.57 to 1.59 Å (bonded to another atom), 1 V at 1.91 to 1.92 Å and 2 Rb at 2.85 to 3.19 Å"}, "shortest_distances_of_other_pairs_Å": {"Rb–V": 3.89}, "lowest_mixture_of_other_formulas": [{"formula": "H2O", "space_group": "Cmc2_1", "share_of_atoms": 0.5, "formation_energy_eV_per_atom": -1.094, "structure_is_from": "the Materials Project"}, {"formula": "RbVF4", "space_group": "Pbcm", "share_of_atoms": 0.5, "formation_energy_eV_per_atom": -3.214, "structure_is_by_analogy": true}], "energy_above_that_mixture_meV_per_atom": -16}, "measured": ["Measured at an unlisted temperature: a = 11.921 Å, b = 6.343 Å, c = 9.114 Å and β = 124.04° (Koordinatsionnaya Khimiya 2, 1129, 1976; COD 1541959). The relaxed volume is 1.4% smaller. In the measured cell, the relaxed fractional coordinates put every atom but H within 0.07 Å of its measured place, and every H within 0.45 Å. A measured place of H is often rough, above all where it was found with X-rays, which hardly see H and put it too near the atom that it is bonded to.", "Measured: volume 11.90 Å³/atom (diffraction)."], "notes_on_the_results": {"notes": ["DFT reaches this structure both by itself and after a learned potential has taken the relaxation's first steps. No distortion of lower symmetry was looked for, except any that an order of spins or orbitals brings, so the crystal may be unstable against one.", "Another state ties with parallel spins, which are shown by convention.", "The lowest orders that were compared lie within 1 meV per magnetic atom of each other, so in this method the crystal would order only below about 10 K, if at all, unless other pairs of spins couple more strongly.", "The relaxed crystal is itself among the listed phases, one from the Materials Project, and the Materials Project or the COD lists a sample in its space group.", "The magnetic order is undecided, since the lowest states are too close to rank with confidence.", "Occupations of the d shells' natural orbitals, out of 1 for each spin, with U = 1 eV on V: V, majority 0.99 × 2, 0.23, 0.18, 0.12 and minority 0.19, 0.17, 0.10, 0.07, 0.05.", "The electrons with a U may settle in several states, and this is the lowest that a search found in this cell.", "The band gap is direct, at the zone-boundary point k = (0.5, 0.5, −0.5). Both edges of the gap belong to the majority spin. The conduction bands are as low at Γ, to within 0.01 eV. Here k is in the reciprocal axes of the conventional cell."]}, "run_times": {"relaxation_and_ground_state": ["The learned potential PET-OMat, first guess at the structure, which DFT may not use (24 atoms): 8 s on 4 vCPUs (Intel Xeon).", "r²SCAN+U single point, 9 runs (24 atoms): from 10 s (36 k-points, light settings) to 28 s (32 k-points, spin-polarised, light settings) on 4 vCPUs (AMD EPYC), summing to 2.8 min.", "r²SCAN+U single point, 9 runs (spin-polarised): from 10 s (24 atoms, 36 k-points, light settings) to 39 s (48 atoms, 72 k-points) on 16 vCPUs (AMD EPYC), summing to 2.4 min.", "r²SCAN+U search for the lowest filling of the orbitals, 3 runs (24 atoms, 12 k-points, spin-polarised, light settings): 15 to 51 s each on 4 vCPUs (AMD EPYC), summing to 1.7 min.", "r²SCAN+U relaxation, 2 runs (24 atoms, spin-polarised): 15 s (3×3×3 k-mesh, 7 steps) and 27 s (36 k-points, 10 steps) on 16 vCPUs (AMD EPYC).", "r²SCAN+U single point with band energies, 2 runs (24 atoms, 144 k-points, spin-polarised): 13 s (bands at 30 k-points) and 30 s (bands at 87 k-points) on 16 vCPUs (AMD EPYC).", "Together these used 79 vCPU-minutes."]}}